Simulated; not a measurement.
{"property": "core-level binding energies and their shifts (XPS)", "surface": "Ru(0001), with a quarter layer of O in hcp hollows (2×2)", "species": "RuCpEt(CO)2 (dicarbonyl(cyclopentadienyl)(ethyl)ruthenium), adsorbed whole. 2 of its C are each bonded to 3 Ru of the surface; 2 of its O are each bonded to 1 Ru of the surface.", "structure_from": "r²SCAN+rVV10 in our DFT code relaxed it, after a search with a learned potential. It's the lowest structure found in which the adsorbate stays whole, but the search also met a lower product of a reaction. In that functional it lies at -2.76 eV from the clean slab and the free adsorbate.", "series": ["Core levels after adsorption of compounds of Ru on Ru(0001), with a quarter layer of O in hcp hollows (2×2), changing the ligands", "Core levels after adsorption of RuCpEt(CO)2 on metals with adsorbed O, changing the metal, with its usual cover of O", "Core levels after adsorption of RuCpEt(CO)2 on the metals, nitrides and oxides that meet in selective deposition, changing the surface", "Core levels after adsorption of RuCpEt(CO)2 on Ru(0001), changing how the surface is ended"], "slab": "The slab was cut from the bulk crystal, with 4 atomic layers. The lowest 2 are held at the bulk's places. Here its cell has 65 Ru, 6 O, 9 C and 10 H in all, on 1.01 nm², which makes 0.99 of the added species per nm².", "definition": "A binding energy is the energy that takes one electron out of that atom's core shell, with the other electrons relaxed and the nuclei held, as in the main line of an X-ray photoelectron spectrum (XPS). It counts from the Fermi level. For a shift from a gas, the clean face's work function is added. A shift is this line less the other, so that a positive one is a higher binding energy. Its initial-state part is the change in the depth of the shell's Kohn–Sham level without a hole, and its final-state part is the rest, which is negative where the hole is better screened. Satellites, multiplets and vibrations are left out.", "method": "Plane-wave PAW DFT in VASP 6.6.1, in r²SCAN, RPBE and PBEsol, all on that one structure, with a cutoff of 450 eV, real-space projectors, Gaussian smearing of 0.15 eV, a shifted 3×3 mesh, and the Coulomb kernel cut off across the vacuum. The PAW files are Ru, O, C and H. Each energy is the difference of two self-consistent total energies, with and without the hole (ΔSCF). The hole is spherical and has no spin, and the rest of the core is frozen. The runs have no spin. The electron goes to the Fermi level. Our own classical correction, for a charge and its mirror image with the calculated dipole, takes out the repulsion of the hole's periodic images. Charges are Bader's, from critic2, and count the hole's own. They're only a rough guide to a shift, since a hole makes its atom's basin swell, and the border between two atoms of one element moves easily. So a species' gain of Bader electrons overstates what the hole draws from the slab, most of all where its atom is bonded to the surface. A bond here is a distance within about 0.4 Å of the sum of two covalent radii.", "scale": "The calculation gives only differences, so each functional is made to match one measured line of each element, which no shift depends on: Ru 3d5/2 at 280 eV from the Fermi level in ruthenium (as given by the X-Ray Data Booklet); O 1s at 539.9 eV in H2O gas (as given by Ozaki et al., 2016); C 1s at 290.84 eV in CH4 gas (as given by Wang and Chong, 2025).", "known_errors": "Our lab check was on faces of metals, clean and with atoms or small molecules. r²SCAN missed 19 measured shifts of the substrate's own top atoms by 0.07 eV on average, or 20% of their mean size (RPBE by 0.06 eV and PBEsol by 0.06 eV), and by 0.1 at most, and had the right sign in 15 of the 15 of 0.2 eV or more. It missed 34 binding energies by 0.20 eV on average, or 0.05% (RPBE by 0.26 eV and PBEsol by 0.27 eV), and by 0.7 at most. In a change of those from one species or surface to another it missed by 0.29 eV, or 23% of the changes' mean size. That met our own marks. It had no case like this one, with such a species on this sort of substrate, so these values' errors may be larger. A transition metal's own line in a compound is less sure: r²SCAN missed 6 measured shifts of Ti, Cr, Fe and Co between gases by 0.45 eV on average, or 18% (HSE06 by 0.30 eV). On the molecules by which we chose the PAW files, r²SCAN's shifts differed on average from those of all-electron PySCF, whose whole core relaxes, by 0.34 eV for Ru (5%; 3 molecules; 0.07 eV in the final-state part alone), 0.03 eV for O (2%; 8 molecules; 0.05 eV in the final-state part alone) and 0.05 eV for C (1%; 10 molecules; 0.03 eV in the final-state part alone). In tests on Al, Cu or Ru, a line moved by 0.02 eV on average and 0.07 at most with the holes twice as far apart, at the same coverage (6 holes, in PBEsol); by 0.01 eV on average and 0.02 at most with a finer k-mesh (6 holes, in PBEsol); by 0.04 eV on average and 0.14 at most with a cutoff of 600 eV and exact projectors (6 holes, in r²SCAN). At the top of a tall species the holes' distance moved one by 0.11 eV. No thicker slab of a metal was tested. No shift of a surface species from a free molecule was checked against measurements, and such a one also has the error of the face's vacuum level. The lines are for this coverage, and include the field of the species in the other cells. In three PBEsol tests outside metals, a quarter of the coverage moved a line by 0.14 to 0.37 eV, or 14 to 27% of the species' change to the vacuum level. A line also depends on its structure: bonds 0.02 Å shorter moved one molecule's Hf 4f by 0.22 eV.", "substrate": {"about": "Its own lines are of a hole in a supercell of 96 atoms of the bulk crystal, at the slab's calculated lattice. The scales' crystals have lattices of their own, so even a pure metal's line can differ a little from the one that sets its scale.", "binding_energy_eV": {"Ru 3d5/2": {"r²SCAN": 279.99, "RPBE": 280.0, "PBEsol": 279.99}}, "clean_face's_work_function_eV": {"r²SCAN": 5.21, "RPBE": 5.02, "PBEsol": 5.3}, "work_function_with_the_species_in_r²SCAN_eV": 4.06}, "lines": [{"line": "Ru 3d5/2", "atom": "Ru1", "which_is": "Ru in RuCpEt(CO)2, bonded to 8 C", "atoms_like_it_with_itself": 1, "bond_lengths_ang": {"C": "1.96 to 2.38"}, "height_over_the_clean_face's_outermost_heavy_atom_ang": 1.4, "binding_energy_eV": {"r²SCAN": 280.69, "RPBE": 280.64, "PBEsol": 280.6}, "shifts": [{"from": "the substrate's own line", "eV": {"r²SCAN": 0.7, "RPBE": 0.65, "PBEsol": 0.61}, "initial-state_part_in_r²SCAN_eV": 0.43, "final-state_part_in_r²SCAN_eV": 0.27}, {"from": "free RuCpEt(CO)2's Ru bonded to 8 C", "eV": {"r²SCAN": -1.37, "RPBE": -1.4, "PBEsol": -1.17}, "initial-state_part_in_r²SCAN_eV": 1.54, "final-state_part_in_r²SCAN_eV": -2.91}], "in_r²SCAN": {"bader_charge_without_and_with_the_hole_e": [0.69, 0.31], "species'_gain_of_bader_electrons_with_the_hole": 0.98, "correction_for_the_hole's_images_already_included_eV": 0.0}}, {"line": "O 1s", "atom": "O2", "which_is": "O in RuCpEt(CO)2, bonded to C, and to Ru of the surface", "atoms_like_it_with_itself": 2, "bond_lengths_ang": {"C": [1.24], "surface Ru": [2.15]}, "height_over_the_clean_face's_outermost_heavy_atom_ang": 0.9, "binding_energy_eV": {"r²SCAN": 531.13, "RPBE": 531.12, "PBEsol": 531.27}, "shifts": [{"from": "free RuCpEt(CO)2's O bonded to C", "eV": {"r²SCAN": -2.45, "RPBE": -2.47, "PBEsol": -2.24}, "initial-state_part_in_r²SCAN_eV": 0.54, "final-state_part_in_r²SCAN_eV": -2.99}], "in_r²SCAN": {"bader_charge_without_and_with_the_hole_e": [-1.12, -0.74], "species'_gain_of_bader_electrons_with_the_hole": 0.84, "range_of_the_like_atoms'_initial-state_shifts_from_this_one_eV": [0.0, 0.05], "correction_for_the_hole's_images_already_included_eV": 0.0}}, {"line": "C 1s", "atom": "C3", "which_is": "C in RuCpEt(CO)2, bonded to O and Ru, and to 3 Ru of the surface", "atoms_like_it_with_itself": 2, "bond_lengths_ang": {"O": [1.24], "Ru": [1.98], "surface Ru": [2.17, 2.21, 2.26]}, "height_over_the_clean_face's_outermost_heavy_atom_ang": 0.5, "binding_energy_eV": {"r²SCAN": 285.48, "RPBE": 285.46, "PBEsol": 285.66}, "shifts": [{"from": "free RuCpEt(CO)2's C bonded to O and Ru", "eV": {"r²SCAN": -2.0, "RPBE": -1.9, "PBEsol": -1.71}, "initial-state_part_in_r²SCAN_eV": 1.18, "final-state_part_in_r²SCAN_eV": -3.18}], "in_r²SCAN": {"bader_charge_without_and_with_the_hole_e": [0.52, -0.18], "species'_gain_of_bader_electrons_with_the_hole": 1.08, "correction_for_the_hole's_images_already_included_eV": 0.0}}, {"line": "C 1s", "atom": "C4", "which_is": "C in RuCpEt(CO)2, bonded to H, 2 C and Ru", "atoms_like_it_with_itself": 5, "bond_lengths_ang": {"H": [1.08], "C": [1.41, 1.44], "Ru": [2.26]}, "height_over_the_clean_face's_outermost_heavy_atom_ang": 3.2, "binding_energy_eV": {"r²SCAN": 284.72, "RPBE": 284.74, "PBEsol": 284.83}, "shifts": [{"from": "free RuCpEt(CO)2's C bonded to H, 2 C and Ru", "eV": {"r²SCAN": -0.82, "RPBE": -0.89, "PBEsol": -0.73}, "initial-state_part_in_r²SCAN_eV": 1.08, "final-state_part_in_r²SCAN_eV": -1.9}], "in_r²SCAN": {"bader_charge_without_and_with_the_hole_e": [-0.13, -1.24], "species'_gain_of_bader_electrons_with_the_hole": 0.75, "range_of_the_like_atoms'_initial-state_shifts_from_this_one_eV": [-0.01, 0.26], "correction_for_the_hole's_images_already_included_eV": -0.06}}, {"line": "C 1s", "atom": "C5", "which_is": "C in RuCpEt(CO)2, bonded to 2 H, C and Ru", "atoms_like_it_with_itself": 1, "bond_lengths_ang": {"H": [1.08, 1.09], "C": [1.51], "Ru": [2.22]}, "height_over_the_clean_face's_outermost_heavy_atom_ang": 2.6, "binding_energy_eV": {"r²SCAN": 283.42, "RPBE": 283.53, "PBEsol": 283.62}, "shifts": [{"from": "free RuCpEt(CO)2's C bonded to 2 H, C and Ru", "eV": {"r²SCAN": -0.8, "RPBE": -0.85, "PBEsol": -0.67}, "initial-state_part_in_r²SCAN_eV": 1.24, "final-state_part_in_r²SCAN_eV": -2.04}], "in_r²SCAN": {"bader_charge_without_and_with_the_hole_e": [-0.16, -1.08], "species'_gain_of_bader_electrons_with_the_hole": 0.75, "correction_for_the_hole's_images_already_included_eV": -0.06}}, {"line": "C 1s", "atom": "C6", "which_is": "C in RuCpEt(CO)2, bonded to 3 H and C", "atoms_like_it_with_itself": 1, "bond_lengths_ang": {"H": [1.09, 1.09, 1.1], "C": [1.51]}, "height_over_the_clean_face's_outermost_heavy_atom_ang": 3.6, "doubt": "With a hole in every cell the work function is under 2 eV, so the species probably draws too many electrons. In one such test, putting the holes twice as far apart cut those by 30%, and the line by 0.11 eV.", "binding_energy_eV": {"r²SCAN": 284.61, "RPBE": 284.7, "PBEsol": 284.65}, "shifts": [{"from": "free RuCpEt(CO)2's C bonded to 3 H and C", "eV": {"r²SCAN": -0.31, "RPBE": -0.35, "PBEsol": -0.21}, "initial-state_part_in_r²SCAN_eV": 1.13, "final-state_part_in_r²SCAN_eV": -1.44}], "in_r²SCAN": {"bader_charge_without_and_with_the_hole_e": [0.02, -1.1], "species'_gain_of_bader_electrons_with_the_hole": 0.69, "correction_for_the_hole's_images_already_included_eV": -0.23}}, {"line": "Ru 3d5/2", "atom": "Ru7", "which_is": "surface Ru bonded to O and 9 Ru, and to 2 C of the species", "atoms_like_it_with_itself": 1, "bond_lengths_ang": {"O": [2.04], "Ru": "2.65 to 2.85", "species C": [2.21, 2.23]}, "height_over_the_clean_face's_outermost_heavy_atom_ang": -0.9, "binding_energy_eV": {"r²SCAN": 280.12, "RPBE": 280.12, "PBEsol": 280.13}, "shifts": [{"from": "the substrate's own line", "eV": {"r²SCAN": 0.12, "RPBE": 0.13, "PBEsol": 0.14}, "initial-state_part_in_r²SCAN_eV": 0.19, "final-state_part_in_r²SCAN_eV": -0.07}], "in_r²SCAN": {"bader_charge_without_and_with_the_hole_e": [0.37, 0.04], "correction_for_the_hole's_images_already_included_eV": 0.0}}, {"line": "Ru 3d5/2", "atom": "Ru8", "which_is": "surface Ru bonded to 9 Ru, and to O and C of the species", "atoms_like_it_with_itself": 2, "bond_lengths_ang": {"Ru": "2.56 to 2.74", "species O": [2.15], "species C": [2.28]}, "height_over_the_clean_face's_outermost_heavy_atom_ang": -1.2, "binding_energy_eV": {"r²SCAN": 279.78, "RPBE": 279.8, "PBEsol": 279.82}, "shifts": [{"from": "the substrate's own line", "eV": {"r²SCAN": -0.21, "RPBE": -0.19, "PBEsol": -0.17}, "initial-state_part_in_r²SCAN_eV": -0.17, "final-state_part_in_r²SCAN_eV": -0.04}], "in_r²SCAN": {"bader_charge_without_and_with_the_hole_e": [0.19, -0.12], "correction_for_the_hole's_images_already_included_eV": 0.0}}, {"line": "Ru 3d5/2", "atom": "Ru9", "which_is": "surface Ru bonded to O and 9 Ru, and to C of the species", "atoms_like_it_with_itself": 2, "bond_lengths_ang": {"O": [2.04], "Ru": "2.65 to 2.83", "species C": [2.2]}, "height_over_the_clean_face's_outermost_heavy_atom_ang": -1.0, "binding_energy_eV": {"r²SCAN": 280.14, "RPBE": 280.13, "PBEsol": 280.14}, "shifts": [{"from": "the substrate's own line", "eV": {"r²SCAN": 0.14, "RPBE": 0.14, "PBEsol": 0.14}, "initial-state_part_in_r²SCAN_eV": 0.18, "final-state_part_in_r²SCAN_eV": -0.04}], "in_r²SCAN": {"bader_charge_without_and_with_the_hole_e": [0.26, -0.05], "correction_for_the_hole's_images_already_included_eV": 0.0}}], "agreement_of_the_functionals": {"shifts_whose_sign_they_agree_on": 10, "shifts_whose_sign_they_disagree_on": 0, "their_mean_span": "0.14 eV, or 15% of the shifts' mean size"}, "clean_face's_top_atoms'_binding_energies_in_r²SCAN_eV": ["O bonded to 3 Ru, 0.0 Å deep: 530.12", "Ru bonded to O and 9 Ru, 1.1 Å deep: 280.10", "Ru bonded to 9 Ru, 1.2 Å deep: 279.49", "Ru bonded to 12 Ru, 3.2 Å deep: 280.20"], "structure": {"about": "In Å, with z along the outward normal. The atoms with lines are numbered, and the rest of the species and the slab's nearest atoms follow.", "cell_ang": [[10.788, 0.0, 0.0], [-5.394, 9.343, 0.0], [0.0, 0.0, 23.0]], "atoms": ["Ru1 0.00 0.00 0.00", "O2 2.53 -1.52 -0.45", "C3 1.51 -0.95 -0.87", "C4 -0.84 0.99 1.85", "C5 0.08 -1.86 1.21", "C6 -0.96 -2.04 2.30", "Ru7 0.00 -1.72 -2.29", "Ru8 -2.72 -1.77 -2.58", "Ru9 -1.32 0.57 -2.40", "C -0.98 1.97 0.84", "C 0.33 2.32 0.40", "C 1.28 1.58 1.16", "C 0.56 0.76 2.05", "H -1.65 0.52 2.39", "H -1.90 2.35 0.45", "H 0.58 3.11 -0.31", "H 2.35 1.62 1.03", "H 1.00 0.09 2.77", "H -0.88 -3.06 2.68", "H -1.97 -1.92 1.92", "H -0.82 -1.37 3.15", "H 0.00 -2.66 0.49", "H 1.10 -1.86 1.60", "C -1.50 -0.96 -0.82", "O -2.53 -1.54 -0.44", "O 0.01 -3.52 -1.32", "O -2.85 1.42 -1.34", "Ru 2.73 -1.78 -2.58", "Ru 1.33 0.57 -2.40", "Ru 0.01 2.89 -2.58", "O -2.55 -7.91 -1.34", "Ru -2.69 -3.35 -4.60", "Ru -4.07 -0.97 -4.60", "Ru -1.30 -0.96 -4.58", "Ru 0.01 1.30 -4.59", "Ru -5.39 -1.68 -2.52", "Ru -3.97 -4.15 -2.51", "Ru -4.14 0.54 -2.53", "Ru -1.42 -4.17 -2.52", "Ru -2.69 1.35 -4.64", "Ru 1.31 -0.96 -4.58", "Ru -2.70 3.00 -2.52", "Ru 0.01 -3.30 -4.61", "Ru 1.44 -4.17 -2.51", "Ru -2.68 -6.33 -2.52", "O -5.38 -3.32 -1.36", "Ru -6.63 0.54 -2.53"]}, "run_times": ["the ground state of a slab in VASP, in PBEsol and then RPBE and then r²SCAN (90 atoms): 4,555 s on 16 vCPUs (AMD EPYC).", "a core hole of a slab in VASP, in PBEsol and then RPBE and then r²SCAN, 9 runs (90 atoms): 1,363 to 3,930 s each on 16 vCPUs (AMD EPYC, Intel Xeon)."]}